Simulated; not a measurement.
{"formula": "Co2SiO4", "space_group": "Pnma", "property": "relaxed structure and ground state", "method": {"name": "PBEsol", "program": "dft", "in_general": "The crystal is relaxed with density functional theory in a plane-wave PAW code, using PBEsol, a GGA functional, with spin. DFT starts from a learned potential's guess (PET-MAD or PET-OMat) where that lies near the starting structure, and from the starting structure too where the guess goes far. A few collinear magnetic orders are tried wherever a moment survives, and the relaxation keeps the starting symmetry unless such an order lowers it. All this is at 0 K, for perfectly ordered crystals, without zero-point energy, spin–orbit coupling, a Hubbard U or long-range dispersion forces.", "caveats": ["The ground state's runs didn't search the filling of the open d or f shell, so a state of lower energy, perhaps with a gap, may have been missed."]}, "structure": {"cell": {"a": 9.942, "b": 5.821, "c": 4.828}, "sites": [["Co", "4a", 0, 0, 0], ["Co", "4c", 0.2323, 0.25, 0.4921], ["Si", "4c", 0.4078, 0.25, 0.926], ["O", "4c", 0.061, 0.25, 0.7136], ["O", "4c", 0.4086, 0.25, 0.2636], ["O", "8d", 0.1639, 0.5252, 0.2775]], "relaxed_in": "PBEsol", "starting_structure": "a measured one from the Crystallography Open Database", "before_relaxation": {"space_group": "Pnma", "cell": {"a": 10.3, "b": 6.003, "c": 4.782}, "sites": [["Co", "4a", 0, 0, 0], ["Co", "4c", 0.2235, 0.25, 0.4914], ["Si", "4c", 0.4051, 0.25, 0.9282], ["O", "4c", 0.0513, 0.25, 0.7156], ["O", "4c", 0.408, 0.25, 0.2671], ["O", "8d", 0.1642, 0.5336, 0.2817]]}}, "values": {"volume_Å3_per_atom": 9.98, "density_g_per_cm3": 4.99, "formation_energy_eV_per_atom": -1.526, "band_gap_eV": 0.0, "magnetic_order": "antiferromagnetic", "net_spin_moment_μB_per_formula_unit": 0.0, "largest_atomic_spin_moment_μB": 2.39}, "measured": ["Measured at 300 K: a = 10.300 Å, b = 6.003 Å and c = 4.782 Å (Sazonov et al., Acta Crystallographica B, 2008; COD 2104226). The relaxed volume is 5.5% smaller. In the measured cell, the relaxed fractional coordinates put every atom within 0.10 Å of its measured place."], "notes_on_the_results": {"notes": ["Relaxed Co₂SiO₄: space group Pnma, 28 atoms in the primitive cell, 9.98 Å³ per atom, 4.99 g/cm³", "Neighbours: Co1 has 6 O (2 at 2.06, 2 at 2.10 and 2 at 2.11 Å) [CoO₆ octahedron, angles 76 to 104°]. Co2 has 6 O at 2.01 to 2.16 Å [CoO₆ octahedron, angles 74 to 105°]. Si has 4 O (1 at 1.63, 2 at 1.65 and 1 at 1.67 Å) [SiO₄ tetrahedron, angles 103 to 116°]. O1 has 1 Si at 1.67 Å and 3 Co (1 at 2.01 and 2 at 2.10 Å). O2 has 1 Si at 1.63 Å and 3 Co (2 at 2.06 and 1 at 2.07 Å). O3 has 1 Si at 1.65 Å and 3 Co (1 at 2.03, 1 at 2.11 and 1 at 2.16 Å). The shortest Co–Si distance is 2.68 Å, Co–Co 2.91 Å and Si–Si 3.51 Å.", "Formation energy: −1.526 eV per atom, from ferromagnetic hcp Co (space group P6_3/mmc), Si (space group Fd-3m) and O₂ molecules.", "Magnetism: antiferromagnetic, with no net moment. Spins are parallel out to 3.03 Å, and opposed in all of the Co1–Co2 pairs at 3.62 Å and in all at 3.67 Å. The spins form alternating (001) layers, 2.4 Å apart. The moments within atomic spheres, whose radii are about 0.4 of each atom's shortest bond and so grow with it, are Co1 ±2.31, Co2 ±2.39, O1 ±0.03, O2 ±0.13, O3 ±0.03 μB.", "This is the lowest state found from 39 collinear starts. On the structure relaxed from parallel spins, rougher runs with fewer k-points give the states these energies in meV per Co, by the share of pairs that are opposed: this order (none of Co1–Co1 at 2.91 Å, none of Co1–Co2 at 3.01 Å, all at 3.67 Å and all of Co2–Co2 at 3.80 Å), −23; none of Co1–Co1 at 2.91 Å, none of Co1–Co2 at 3.01 Å, half at 3.67 Å and half of Co2–Co2 at 3.80 Å, −18.9; none of Co1–Co1 at 2.91 Å, 1/4 of Co1–Co2 at 3.01 Å, 3/4 at 3.67 Å and half of Co2–Co2 at 3.80 Å, 0.0; parallel, 0; all of Co1–Co1 at 2.91 Å, half of Co1–Co2 at 3.01 Å, half at 3.67 Å and all of Co2–Co2 at 3.80 Å, +51. With each relaxed and with the full k-points, this state lies 29 meV per Co below parallel spins. The list leaves out further states, from +9.2 up.", "Band gap (PBEsol): none, so it is a metal. The density of states at the Fermi level, averaged over about 0.1 eV, is 0.82 per eV per atom."]}, "run_times": {"this_calculation": ["The learned potential PET-OMat, first guess at the structure, which DFT may not use (28 atoms): 12 s on 4 vCPUs (Intel Xeon).", "PBEsol single point, 8 runs (28 atoms): from 20 s (90 k-points, light settings) to 2.9 min (90 k-points, spin-polarised, light settings) on 4 vCPUs, summing to 11 min.", "PBEsol single point, 37 runs (spin-polarised): from 12 s to 4.5 min (both of those: 28 atoms, 90 k-points, light settings) on 16 vCPUs, summing to 48 min.", "PBEsol relaxation, 5 runs (28 atoms, spin-polarised): from 1.9 min (144 k-points, 7 steps) to 7.8 min (144 k-points, 11 steps) on 16 vCPUs, summing to 23 min.", "PBEsol single point with band energies (28 atoms, 320 k-points, bands at 260 k-points, spin-polarised): 3.6 min on 16 vCPUs (Intel Xeon).", "Together these used 21 vCPU-hours."]}}